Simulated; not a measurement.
{"material": "amorphous Fe₈₅P₁₅", "nominal_atomic_percent": {"Fe": 85.0, "P": 15.0}, "how_its_cells_were_made": "The learned potential PET-OMat-S 1.0 cooled 4 melts of about 100 atoms (starting temperature 1600 to 1800 K) at 18 to 58 K/ps, with its pressure corrected to DFT's, to 45% of their starting temperature, and then to 300 K in a few ps. VASP, in r²SCAN at one k-point, with collinear spin from a ferromagnetic start, then relaxed each glass's atoms and volume at 0 K. So fast a quench leaves more disorder than a real glass has, and the composition may really crystallise or unmix.", "cell": "Number 4 of 4. One cell's values scatter about the glass's.", "atoms_in_the_cell": {"Fe": 83, "P": 14}, "structure": {"method": "A learned potential's quench, relaxed in r²SCAN by VASP.", "cubic_cell_side_angstrom": 10.521, "positions_angstrom": {"Fe": [[2.41, 8.08, 5.37], [9.32, 3.2, 2.72], [4.71, 7.2, 6.17], [1.11, 4.17, 6.15], [2.77, 2.4, 5.64], [0.51, 1.8, 4.66], [5.21, 1.42, 10.09], [2.98, 1.2, 0.77], [0.19, 9.69, 8.61], [1.44, 8.08, 3.11], [4.09, 7.31, 3.37], [4.64, 0.95, 4.72], [2.63, 1.75, 3.14], [4.53, 9.56, 0.17], [6.44, 5.83, 7.39], [9.06, 0.66, 3.03], [7.75, 5.23, 3.34], [7.07, 10.01, 0.25], [4.16, 6.05, 0.6], [8.13, 7.23, 1.38], [0.12, 9.54, 4.56], [0.63, 2.19, 1.65], [9.47, 0.34, 0.51], [2.78, 3.93, 8.03], [4.24, 5.94, 8.53], [7.51, 1.78, 1.28], [0.35, 7.15, 8.75], [7.06, 1.34, 6.37], [7.36, 3.86, 6.04], [5.62, 5.25, 4.52], [6.88, 2.72, 3.64], [4.25, 3.79, 10.09], [0.3, 4.55, 8.57], [5.68, 3.55, 8.04], [4.25, 3.26, 3.83], [7.85, 7.36, 9.08], [1.64, 3.22, 10.09], [5.81, 8.82, 2.21], [7.66, 7.8, 6.74], [8.25, 9.61, 5.25], [2.09, 6.21, 7.18], [1.23, 3.94, 3.56], [6.08, 6.21, 2.05], [4.23, 4.64, 6.38], [2.98, 10.2, 8.9], [3.8, 9.64, 6.72], [2.05, 5.9, 2.29], [4.51, 1.37, 7.34], [8.19, 9.78, 8.06], [0.35, 4.48, 1.02], [1.06, 2.11, 7.68], [5.48, 8.12, 8.56], [2.45, 10.36, 4.53], [0.72, 7.17, 0.75], [9.94, 8.84, 1.96], [6.09, 9.63, 6.22], [1.65, 9.47, 0.51], [8.05, 4.48, 1.12], [9.55, 4.46, 4.85], [0.98, 0.07, 2.5], [9.38, 2.9, 10.21], [9.11, 7.41, 4.29], [0.65, 6.39, 4.92], [2.86, 7.83, 9.49], [8.09, 4.4, 8.64], [10.17, 8.31, 6.62], [5.65, 3.74, 1.68], [3.51, 9.83, 2.47], [9.42, 5.86, 10.17], [7.45, 1.47, 9.03], [1.45, 10.5, 6.6], [9.41, 3.03, 7.07], [9.46, 5.83, 7.0], [6.35, 5.56, 9.96], [2.11, 5.54, 9.97], [1.02, 0.98, 9.93], [2.86, 3.66, 1.59], [2.89, 5.59, 4.71], [10.01, 5.93, 2.65], [6.58, 0.13, 3.66], [9.65, 0.56, 6.4], [5.03, 1.3, 2.09], [6.57, 7.73, 4.3]], "P": [[5.86, 10.41, 8.41], [6.11, 7.7, 0.23], [8.01, 9.05, 2.97], [1.89, 8.48, 7.57], [5.37, 2.82, 5.72], [8.75, 2.2, 4.92], [3.13, 1.92, 9.05], [9.63, 1.19, 8.65], [2.99, 7.87, 1.3], [4.6, 9.15, 4.54], [6.69, 3.28, 10.15], [4.17, 5.16, 2.74], [9.53, 8.48, 10.22], [7.71, 5.98, 5.43]]}}, "density": {"method": "The volume that VASP's r²SCAN gave after the learned potential's quench.", "known_error": "Against 31 measured amorphous metals it was 3% high on average, and its root-mean-square error in a change was 9%.", "g_per_cm3": 7.23}}